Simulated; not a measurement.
{"formula": "Ba2WO3F4", "space_group": "Cc", "property": "point defect", "of": {"defect": "Pm on Ba's site", "site": ["Ba", "4a", 0, 0.1181, 0]}, "method": {"name": "r²SCAN supercell at one k-point, searched from several starting structures in PBEsol, relaxed in VASP, given its energies by single points in our DFT code, corrected for its size, and set against HSE06's band edges, with the 4f electrons of Pm held in the core, as many as Pm³⁺ has", "program": "VASP 6.6.1 for the supercells' structures, with our DFT code for their energies, our DFT code for the band edges and the permittivity, and pydefect 0.10.1 for the correction", "known_error": "This sort of defect wasn't checked systematically, but donors' levels deeper than 0.1 eV were 0.4 eV from measured ones on average, and anion vacancies' 0.6 eV; any level at which the 4f shell of Pm gains or loses an electron is missing, and so is any charge that needs one; formation energies were 0.5 eV off for Schottky and Frenkel pairs, nearly all in halides, and a like calculation of neutral oxygen vacancies was 0.8 eV off. All those tests but the oxygen vacancies' had VASP's energies for the supercells, and not our DFT code's. The cells weren't relaxed again in our DFT code, which would usually change the energies only slightly. A capture's relaxation and emission peak are more sensitive to that."}, "notes": ["Charges from +1 to −1 were calculated, in a supercell of 80 atoms whose images lie 11.5 Å apart. There, at one mean-value k-point, away from Γ, VASP relaxed twelve defect structures with PBEsol, and then, with r²SCAN, the best at each charge that the defect held. A relaxation stops, often at its first step in the second functional, once it is predicted to gain under 4 meV more in the first or 8 meV in the second, and that gain is counted. One that runs out of steps may have up to 50 meV left. The size correction (after Kumagai and Oba) uses a static permittivity of 10.4 to 19.5 by axis. Of two sites it is on the one that is lowest at a charge of +1, by 0.10 eV in PBEsol. Its other charges were started only there, and on another site its levels may differ.", "Only the nearest neighbours are listed, so longer bonds may be left out. In such a compound of W, HSE06's gap may be too wide as well as too narrow, and the levels' depths err with it. The edges' error also passes into the formation energies of charged states, and of those with a shallow or localised carrier.", "The remaining notes are on the crystal's structure and ground state.", "In a wide-gap oxide of Ti, V, Nb, Ta, Mo or W, the gap in r²SCAN is typically 0 to 15% below the measured edge of absorption, by our tests.", "With spin–orbit coupling a gap in r²SCAN is usually too narrow, so it needn't be nearer the real one than the gap without."], "caution": "Some of these results are doubtful; see the notes after them.", "structure": {"cell": {"a": 11.481, "b": 9.438, "c": 7.186, "beta": 126.06}, "sites": [["Ba", "4a", 0, 0.1181, 0], ["Ba", "4a", 0.2076, 0.3246, 0.6716], ["W", "4a", 0.3827, 0.031, 0.5483], ["O", "4a", 0.0583, 0.4077, 0.1783], ["O", "4a", 0.2833, 0.1835, 0.3929], ["O", "4a", 0.3674, 0.0607, 0.7919], ["F", "4a", 0.0022, 0.1507, 0.3785], ["F", "4a", 0.1886, 0.0834, 0.893], ["F", "4a", 0.32, 0.4628, 0.0567], ["F", "4a", 0.4619, 0.1664, 0.1905]], "relaxed_in": "r²SCAN", "starting_structure": "a calculated one from the Materials Project"}, "values": {"host_band_gap_eV": 5.29, "stable_charges": [1, 0], "further_charges_may_be_stable": true, "transition_levels": [{"charges": "+1/0", "above_valence_band_eV": 4.29, "below_conduction_band_eV": 1.0, "kind": "electron localised at the defect"}], "formation_energy_with_fermi_level_at_valence_band_top_eV": {"+1": -3.46, "0": 0.83}, "formation_energy_with_fermi_level_in_mid_gap_eV": -0.81, "growth_for_these_energies": {"favours_the_defect": "most", "chemical_potentials_from_elements_at_0_K_eV": {"Pm": -6.05, "Ba": -4.63}, "in_equilibrium_with": ["elemental W", "solid BaPmF₅ (structure by analogy)", "solid BaW₃O₉ from Alexandria", "solid BaWO₄ from the Materials Project"]}, "unpaired_electrons_outside_4f_shells": {"+1": 0, "0": 1}, "capture_of_a_carrier": {"charge_before": 0, "captures": "hole", "zero_phonon_line_eV": 4.29, "relaxation_energy_eV": 1.05, "mean_phonon_energy_meV": 80, "huang_rhys_factor": 13.1, "classical_barrier_to_nonradiative_capture_eV": 2.49, "emission_peak_if_radiative_eV": 3.24, "emission_width_at_300_K_eV": 0.72}}, "ground_state": {"method": "r²SCAN", "program": "our DFT code", "energy_above_hull_meV_per_atom": 0, "magnetic_order": "none"}, "notes_on_the_results": {"notes": ["Aligned by the mean electrostatic potential, HSE06's valence-band top lies 0.73 eV below r²SCAN's, and its conduction-band bottom 0.43 eV above r²SCAN's, whose gap is 4.13 eV with the supercell's settings. These values leave out spin–orbit coupling, which narrows the ground state's gap by 0.11 eV. Unless it is said below, a deep level stays put while those edges move, so its depth changes by that edge's shift.", "The formation energies and levels are from single points in our DFT code with r²SCAN, at the same k-point, on the structures that VASP relaxed: the perfect cell's and the defect's at a charge of +1, and also as the trapped electron distorts it. The elements' energies are our DFT code's too, as the chemical potentials are. The structures, the spins, the orbitals that decide which states count and the relaxation that follows a capture are VASP's. So are r²SCAN's own gap and band edges above, and the energy by which the perfect crystal traps a carrier, which therefore compares only roughly with the energies here. Our DFT code holds the 4f electrons of Pm in the core too, with an f projector that was set by agreement with VASP.", "At the level (+1/0) the electron is localised on a single W (one with 2 F and 4 O neighbours). Its energy is taken from the orbital that it fills, in the distorted cell with that orbital empty, since r²SCAN would spread it out, and moves with the conduction-band bottom from r²SCAN to HSE06. It isn't known whether the defect can turn negative, since no starting structure put a second electron into the first one's distortion.", "At a charge of +1, it has 6 F at 2.33 to 2.66 Å and 3 O at 2.59 to 2.79 Å, where Ba had 7 F at 2.69 to 3.01 Å and 3 O at 2.83 to 2.92 Å (of which 1 F is now 3.30 Å away). At a charge of 0 the defect has the localised electron. 63% of its orbital is on one W, with 12% on one O and 8% on another W nearby. The first W's 4 bonds to O, of 1.76 to 1.94 Å, lengthen by between 0.00 and 0.09 Å, and its 2 bonds to F, of 2.06 to 2.11 Å, lengthen by 0.02 Å.", "At a charge of 0 the defect can capture a hole from the valence-band top, which frees 4.29 eV. The atoms then move, by 2.7 amu^½ Å in mass-weighted distance, and give 1.05 eV to phonons, so the emission peaks at 3.24 eV. Of that relaxation, 0.44 eV is the correction for the cell's size, mostly for the ions' polarisation beyond it. The motion and its forces are only those within the cell. By the forces that set off that motion, the phonons' mean energy is 80 meV, and so the Huang–Rhys factor is 13. That makes the band 0.68 eV wide at half its height in the cold, and 0.72 eV at 300 K. The two states' parabolas cross 2.5 eV up, which is the classical barrier to capture without light. Any error in HSE06's gap passes into these energies. Stiff modes rule the phonons' mean energy, so the Huang–Rhys factor is a lower bound. This isn't the light of a transition within Pm's own d or f shells, which wasn't calculated. The hole is taken from its band's edge, though by this method it first traps itself in this crystal, by 1.47 eV, which would lower the zero-phonon line by as much. In our tests in GaN, this method's emission peaks were 0.15 to 0.9 eV too low.", "The 4f electrons of Pm are held in the core, so any band edge, level or trapping that they would bring is left out. At a charge of −1 the extra electrons spread widely from each of the search's usual starting structures that settled in PBEsol, whose conduction band lies too low. So four distorted starting structures were relaxed again at a k-point where that band lies 0.21 eV higher. None gave a settled structure with those electrons localised in the gap. A DX centre isn't ruled out.", "By this method an electron also traps itself in the perfect crystal, by 0.74 eV, so no more than the rest of its depth binds it to the defect.", "F₂ and O₂ are taken as no richer than at 1000 K and 1 bar, and all else is at 0 K. With the Fermi level less than 3.46 eV above the valence-band top its energy is below zero, so it would form until it had pushed the Fermi level back."]}, "run_times": {"this_property": ["Our DFT code, r²SCAN single point (20 atoms, 32 k-points): 19 s on 4 vCPUs (Intel Xeon).", "Our DFT code, HSE06 single point with band energies (20 atoms, 18 k-points, bands at 2 k-points): 53 s on 16 vCPUs (AMD EPYC).", "Our DFT code, r²SCAN single point with band energies (20 atoms, 60 k-points, bands at 4 k-points): 28 s on 4 vCPUs (Intel Xeon).", "Our DFT code, r²SCAN DFPT Γ-point phonons, permittivity and Born charges with their ground state (20 atoms, 32 k-points, further k-points of its own for the field's response): 57 s on 16 vCPUs (AMD EPYC).", "pydefect, finite-size charge corrections, 21 runs: 1 to 7 s each on 4 vCPUs (AMD EPYC), summing to 51 s.", "Our DFT code, r²SCAN single point, 2 runs (80 atoms, 1 k-point, charged cell): 15 to 16 s each on 16 vCPUs (Intel Xeon).", "Our DFT code, r²SCAN single point (80 atoms, 1 k-point): 59 s on 4 vCPUs (Intel Xeon).", "Our DFT code, r²SCAN single point with band energies (20 atoms, 60 k-points, bands at 14 k-points): 43 s on 4 vCPUs (Intel Xeon).", "Its runs, timed or not, include those on the perfect crystal, and any on an element, but not those behind its hull of competing phases."]}}